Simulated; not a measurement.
{"formula": "Mg3NiO4", "space_group": "Cmmm", "property": "orbital make-up of the electronic states", "method": {"name": "r²SCAN+U (U = 2.4 eV on Ni), with Löwdin's projections of the states", "program": "our DFT code", "known_error": "In our tests on eleven compounds of Cr to Ni, VASP's U, which acts on other orbitals than our DFT code's, gave the d states 1 to 9 points more of the valence edge, in one made the lowest empty state another band's, and moved the d states' centre up by up to 0.4 eV and the anion's p down by up to 0.6 in the five where those were compared, while another choice of orbitals often changes a share by 10 to 60% of itself."}, "notes": ["Our DFT code projects the states on free atoms' orbitals, made orthogonal by Löwdin's method, and our own script averages over energy, so counts and shares are approximate.", "A shell's centre is the mean energy of the middle 80% of its filled states, over all its element's atoms, and its marks are the means around their 10% and 90% points. Its count includes its share of the bonds, so a formally empty shell has one too.", "What a shell has below the lowest energy that is counted, as in the 2s bands of N, O and F, is left out, so its count can be short.", "Energies are from the valence-band top, and states are counted down to −12 eV. A shell may have gaps between its marks, so its centre is a mean and needn't be a level. Weight in a distant band can pull a mark far out, and the centre too.", "The U lowers the filled states of the shell that it acts on and raises the empty ones, so these figures depend on its size.", "The shares of the highest filled and the lowest empty state are means over any states that are degenerate with them. Those within 0.3 eV can differ, since a flatter band nearby can outweigh that state.", "The rest of the states lies in shells that aren't named, such as most elements' outer s, or in no orbital, as between the atoms. Most metals' empty p shells aren't projected on, so their neighbours' counts and shares take in part of that weight.", "The remaining notes are on the crystal's structure and ground state.", "In our tests on oxides of divalent Mn or Ni, the gap in r²SCAN with a U was mostly too narrow, by up to 1.8 eV.", "r²SCAN+U can choose the wrong magnetic order, or give one to a crystal that really has none."], "structure": {"cell": {"a": 5.927, "b": 8.39, "c": 2.973}, "sites": [["Mg", "2a", 0, 0, 0], ["Mg", "4f", 0.25, 0.25, 0.5], ["Ni", "2b", 0.5, 0, 0], ["O", "4h", 0.2478, 0, 0.5], ["O", "4i", 0, 0.2484, 0]], "relaxed_in": "r²SCAN+U (U = 2.4 eV on Ni)", "starting_structure": "a calculated one from the Open Quantum Materials Database"}, "values": {"filled_shells": {"Ni 3d": {"electrons_per_atom": 8.2, "centre_eV": -2.61, "lower_mark_eV": -5.1, "upper_mark_eV": -0.7}, "O 2p": {"electrons_per_atom": 5.5, "centre_eV": -2.6, "lower_mark_eV": -4.9, "upper_mark_eV": -0.8}}, "shares_within_0.3_eV_of_the_valence_band_top_percent": {"O 2p": 75, "Ni 3d": 23, "the rest": 2}, "shares_within_0.3_eV_of_the_conduction_band_bottom_percent": {"Ni 3d": 84, "O 2p": 12, "the rest": 4}, "shares_of_the_highest_filled_state_percent": {"O 2p": 76, "Ni 3d": 22, "the rest": 2}, "shares_of_the_lowest_empty_state_percent": {"Ni 3d": 85, "O 2p": 8, "the rest": 7}}, "ground_state": {"method": "r²SCAN+U", "program": "our DFT code", "energy_above_hull_meV_per_atom": 8, "magnetic_order": "antiferromagnetic"}, "notes_on_the_results": {"notes": ["The remaining notes are on the crystal's structure and ground state.", "The crystal lies 8 meV per atom above another structure of this formula, one from the Materials Project in space group Pm-3m."]}, "run_times": {"this_property": ["Our DFT code, r²SCAN+U single point with density of states (16 atoms, 135 k-points, 1,330-point k-mesh for the density of states, spin-polarised): 34 s on 16 vCPUs (AMD EPYC)."]}}